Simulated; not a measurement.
{"formula": "ZnIn2Te3Se", "space_group": "P1", "property": "point defect", "of": {"defect": "Li on Zn's site"}, "method": {"name": "r²SCAN+rVV10 supercell at one k-point, searched from several starting structures in PBEsol, corrected for its size, and set against HSE06's band edges", "program": "VASP 6.6.1, with our DFT code for the band edges and the permittivity, and pydefect 0.10.1 for the correction", "known_error": "Twenty-four acceptors' levels were 0.26 eV from measured ones on average, and mostly too deep; formation energies were 0.5 eV off for Schottky and Frenkel pairs, nearly all in halides, and a like calculation of neutral oxygen vacancies was 0.8 eV off."}, "notes": ["Charges from +1 to −1 were calculated, in a supercell of 49 atoms whose images lie 11.3 Å apart. There, at one mean-value k-point, away from Γ, VASP relaxed eight defect structures with PBEsol, and then, with r²SCAN+rVV10, the best at each charge that the defect held. A relaxation stops, often at its first step in the second functional, once it is predicted to gain under 4 meV more in the first or 8 meV in the second, and that gain is counted. One that runs out of steps may have up to 50 meV left. The size correction (after Kumagai and Oba) uses a static permittivity of 11.1 to 11.8 by axis.", "Only the nearest neighbours are listed, so longer bonds may be left out.", "The remaining notes are on the crystal's structure and ground state.", "The gap in r²SCAN+rVV10 is typically 20 to 30% too narrow, by our tests.", "With spin–orbit coupling a gap in r²SCAN+rVV10 is usually too narrow, so it needn't be nearer the real one than the gap without."], "values": {"host_band_gap_eV": 1.64, "stable_charges": [0, -1], "transition_levels": [{"charges": "0/-1", "above_valence_band_eV": 0.04, "below_conduction_band_eV": 1.6, "kind": "shallow acceptor"}], "formation_energy_with_fermi_level_at_valence_band_top_eV": {"0": 1.09, "-1": 1.14}, "formation_energy_with_fermi_level_in_mid_gap_eV": 0.32, "growth_for_these_energies": {"favours_the_defect": "most", "chemical_potentials_from_elements_at_0_K_eV": {"Li": -2.13, "Zn": -1.2}, "in_equilibrium_with": ["the phases into which the crystal would decompose, in its place", "solid ZnIn₂Se₄ from the Materials Project", "solid ZnIn₂Te₄ from the Materials Project", "solid In₂Te₃ from our own calculations", "solid In₂Te₅ from the Materials Project", "solid LiInSe₂ from the Materials Project"]}}, "structure": {"cell": {"a": 6.047, "b": 6.06, "c": 7.409, "alpha": 65.96, "beta": 65.98, "gamma": 89.43}, "sites": [["Zn", "1a", 0, 0, 0], ["In", "1a", 0.2355, 0.7572, 0.4841], ["In", "1a", 0.4818, 0.5195, 0.9975], ["Te", "1a", 0.393, 0.3567, 0.7263], ["Te", "1a", 0.6425, 0.1416, 0.2621], ["Te", "1a", 0.8585, 0.9348, 0.7283], ["Se", "1a", 0.0877, 0.6283, 0.247]], "relaxed_in": "r²SCAN+rVV10", "starting_structure": "a calculated one from the Open Quantum Materials Database"}, "ground_state": {"method": "r²SCAN+rVV10", "program": "our DFT code", "energy_above_hull_meV_per_atom": 9, "magnetic_order": "none"}, "notes_on_the_results": {"notes": ["Aligned by the mean electrostatic potential, HSE06's valence-band top lies 0.21 eV below r²SCAN+rVV10's, and its conduction-band bottom 0.18 eV above r²SCAN+rVV10's, whose gap is 1.25 eV with the supercell's settings. These values leave out spin–orbit coupling, which narrows the ground state's gap by 0.21 eV. Unless it is said below, a deep level stays put while those edges move, so its depth changes by that edge's shift.", "The level (0/−1) is shallow: no deeper state of its hole was found by a search that began in PBEsol, and a hydrogen-like model with a calculated band mass of 0.42 free-electron masses binds it by roughly 0.044 eV.", "At a charge of −1, it has 1 Se at 2.52 Å and 3 Te at 2.73 Å, where Zn had 1 Se at 2.47 Å and 3 Te at 2.65 Å.", "These energies put the crystal 9 meV per atom above its competing phases of other formulas, which is within the functional's error, so it is taken as level with them, which narrows the chemical potentials' range or fixes them.", "With the Fermi level less than 0.50 eV below the conduction-band bottom its energy is below zero, so it would form until it had pushed the Fermi level back."]}, "run_times": {"this_property": ["Our DFT code, r²SCAN single point, 2 runs (7 atoms): 15 s (48 k-points) and 35 s (180 k-points) on 4 vCPUs (AMD EPYC).", "Our DFT code, r²SCAN single point with band energies (7 atoms, 48 k-points, bands at 196 k-points): 14 s on 16 vCPUs (AMD EPYC).", "Our DFT code, r²SCAN single point with band energies (7 atoms, 48 k-points, bands at 22 k-points): 16 s on 4 vCPUs (AMD EPYC).", "Our DFT code, HSE06 single point with band energies (7 atoms, 100 k-points, bands at 3 k-points): 2.4 min on 32 vCPUs (Intel Xeon).", "Our DFT code, r²SCAN single point with band energies (7 atoms, 100 k-points, bands at 4 k-points): 20 s on 4 vCPUs (Intel Xeon).", "Our DFT code, r²SCAN DFPT Γ-point phonons, permittivity and Born charges with their ground state (7 atoms, 120 k-points, 448-point k-mesh for the density and further k-points of its own for the field's response): 4.7 min on 16 vCPUs (Intel Xeon).", "pydefect, finite-size charge corrections, 7 runs: 2 s each on 4 vCPUs, summing to 14 s.", "Its runs, timed or not, include those on the perfect crystal, and any on an element, but not those behind its hull of competing phases."]}}